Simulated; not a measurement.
{"formula": "Rb2Mo2O7", "space_group": "Ama2", "property": "relaxed structure and formation energy", "method": {"name": "r²SCAN", "program": "dft", "known_error": "On oxides and halides in our tests, it missed measured formation enthalpies by 0.07 eV per atom and volumes by 1% on average. Its competing phases and elements may have used any of our builds. Put on one zero, their energies agreed within 0.13 meV per atom in nine of ten, but about one magnetic run in fifty ended in another state."}, "notes": ["The hull is built from a list of measured and predicted phases of these elements, in the same method. Most of those were relaxed by a learned potential and then loosely by DFT, which in a few left the potential's cell as it was.", "In our tests the cohesive energies of 22 transition metals missed by 0.4 eV per atom on average, and a compound carries its elements' errors in proportion.", "A label such as Rb1 counts that element's sites, in the structure's order.", "The formation energy is relative to bcc Rb, bcc Mo and O₂ molecules.", "A real form can lie above another if it is made at high pressure or temperature. DFT can also misrank two forms, as r²SCAN puts rutile above anatase, and hcp Co above bcc.", "In a wide-gap oxide of Ti, V, Nb, Ta, Mo or W, the gap in r²SCAN is typically 0 to 15% below the measured edge of absorption, by our tests."], "structure": {"cell": {"a": 11.918, "b": 12.881, "c": 10.267}, "sites": [["Rb", "4a", 0, 0, 0], ["Rb", "4b", 0.25, 0.0166, 0.2406], ["Rb", "4b", 0.25, 0.2486, 0.479], ["Rb", "4b", 0.25, 0.2876, 0.9991], ["Mo", "4a", 0, 0, 0.5652], ["Mo", "4b", 0.25, 0.0327, 0.7898], ["Mo", "8c", 0.0136, 0.2473, 0.7323], ["O", "4b", 0.25, 0.024, 0.9608], ["O", "4b", 0.25, 0.1621, 0.7414], ["O", "8c", 0.0317, 0.1421, 0.6085], ["O", "8c", 0.0383, 0.2053, 0.891], ["O", "8c", 0.1014, 0.3498, 0.6878], ["O", "8c", 0.1113, 0.4814, 0.9619], ["O", "8c", 0.1237, 0.2068, 0.2261], ["O", "8c", 0.1238, 0.4719, 0.2329]], "relaxed_in": "r²SCAN", "before_relaxation": {"source": "a measured one from the Crystallography Open Database", "space_group": "Ama2", "cell": {"a": 11.889, "b": 12.83, "c": 10.246}, "sites": [["Rb", "4a", 0, 0, 0], ["Rb", "4b", 0.25, 0.0161, 0.2361], ["Rb", "4b", 0.25, 0.2446, 0.4774], ["Rb", "4b", 0.25, 0.2886, 0.9933], ["Mo", "4a", 0, 0, 0.5612], ["Mo", "4b", 0.25, 0.0289, 0.7871], ["Mo", "8c", 0.0117, 0.2472, 0.7289], ["O", "4b", 0.25, 0.0154, 0.9559], ["O", "4b", 0.25, 0.1587, 0.744], ["O", "8c", 0.0319, 0.1429, 0.6036], ["O", "8c", 0.0325, 0.2043, 0.8879], ["O", "8c", 0.1013, 0.3493, 0.6898], ["O", "8c", 0.1103, 0.4829, 0.9574], ["O", "8c", 0.1241, 0.205, 0.2201], ["O", "8c", 0.1236, 0.4694, 0.228]]}}, "values": {"formation_energy_eV_per_atom": -2.239, "energy_above_hull_meV_per_atom": 6, "cohesive_energy_eV_per_atom": 5.21, "band_gap_eV": 3.77, "gap_is_direct": false, "least_direct_gap_eV": 3.79, "density_g_per_cm3": 4.0, "volume_Å3_per_atom": 17.91, "magnetic_order": "none", "dimensions_of_bonding": 3, "is_polar": true, "nearest_neighbours_Å": {"Mo–O": 1.72, "Rb–O": 2.84}, "neighbours": {"Rb1": "8 O at 2.91 to 3.13 Å", "Rb2": "7 O at 2.84 to 2.88 Å", "Rb3": "10 O at 2.92 to 3.60 Å [2 more O at 3.82 Å]", "Rb4": "14 O at 2.95 to 3.74 Å", "Mo1": "6 O (2 at 1.72, 2 at 1.92 and 2 at 2.30 Å) [MoO₆ octahedron, uneven bonds, angles 79 to 104°]", "Mo2 and Mo3": "4 O at 1.74 to 1.87 Å [MoO₄ tetrahedron, angles 107 to 114°]", "O1": "1 Mo at 1.76 Å and 5 Rb (3 at 2.87 to 3.02 and 2 at 3.42 to 3.55 Å)", "O2 and O6": "1 Mo at 1.72 to 1.74 Å and 2 Rb at 2.85 to 3.10 Å", "O3": "2 Mo at 1.87 and 1.92 Å (146° apart) and 1 Rb at 3.23 Å", "O4": "1 Mo at 1.74 Å and 3 Rb (1 at 2.91, 1 at 2.95 and 1 at 3.60 Å)", "O5 and O7": "1 Mo at 1.74 Å and 3 Rb at 2.84 to 3.07 Å", "O8": "2 Mo at 1.79 and 2.30 Å (136° apart) and 2 Rb at 3.13 and 3.70 Å"}, "shortest_distances_of_other_pairs_Å": {"Mo–Mo": 3.62, "Rb–Mo": 3.7, "Rb–Rb": 3.86}, "lowest_mixture_of_other_formulas": [{"formula": "Rb4Mo5O17", "space_group": "P-1", "share_of_atoms": 0.788, "formation_energy_eV_per_atom": -2.223, "structure_is_by_analogy": true}, {"formula": "Rb2MoO4", "space_group": "C2/m", "share_of_atoms": 0.212, "formation_energy_eV_per_atom": -2.275, "structure_is_from": "the Materials Project"}], "energy_above_that_mixture_meV_per_atom": -6}, "measured": ["Measured at an unlisted temperature: a = 11.889 Å, b = 12.830 Å and c = 10.246 Å (Solodovnikova and Solodovnikov, Acta Crystallographica C, 2006; COD 2015445). The relaxed volume is 0.8% larger. In the measured cell, the relaxed fractional coordinates put every atom within 0.12 Å of its measured place.", "Measured: volume 17.76 Å³/atom (293 K, diffraction)."], "notes_on_the_results": {"notes": ["DFT reaches this structure both by itself and after a learned potential has taken the relaxation's first steps. No distortion of lower symmetry was looked for, except any that an order of spins or orbitals brings, so the crystal may be unstable against one.", "Through its 6 O, Mo1 shares corners with 4 Mo (Mo–O–Mo 136 to 146°). Through its 4 O, Mo2 shares corners with 2 Mo (Mo–O–Mo 136°). Through its 4 O, Mo3 shares a corner with 1 Mo (Mo–O–Mo 146°). That count leaves out Rb.", "The crystal lies 6 meV per atom above another structure of this formula, one built by analogy with a form of K₂Mo₂O₇, in space group P-1. That structure has a formation energy of −2.245 eV per atom and 17.6 Å³ per atom, and is listed with 22 atoms in its primitive cell. On its own mesh of k-points, that structure's gap is 3.9 eV in r²SCAN.", "The relaxed crystal is itself among the listed phases, one from the Materials Project, and the Materials Project or the COD lists a sample in its space group.", "No moments survive from a start with parallel spins.", "The band gap is indirect, from the zone-boundary point k = (0, 1, 0) to the zone-boundary point k = (0, 0.5, 0.5). The least direct gap lies at the zone-boundary point k = (0, 1, 0). Here k is in the reciprocal axes of the conventional cell."]}, "run_times": {"relaxation_and_ground_state": ["The learned potential PET-MAD, first guess at the structure, which DFT may not use (44 atoms): 25 s on 4 vCPUs (AMD EPYC).", "r²SCAN single point, 3 runs (44 atoms): from 20 s (16 k-points, spin-polarised) to 34 s (60 k-points) on 16 vCPUs (AMD EPYC), summing to 78 s.", "r²SCAN relaxation, 2 runs (44 atoms): 18 s (8 k-points, 5 steps) and 27 s (16 k-points, 6 steps) on 16 vCPUs (AMD EPYC).", "r²SCAN single point with band energies, 2 runs (44 atoms, 16 k-points): 37 s (bands at 24 k-points) and 47 s (bands at 41 k-points) on 16 vCPUs (AMD EPYC).", "Together these used 57 vCPU-minutes."]}}